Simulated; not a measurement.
{"formula": "CeCoO3", "space_group": "Cmcm", "property": "effective masses", "method": {"name": "r²SCAN+U without spin–orbit coupling or phonons, as the bare bands' conductivity masses, averaged over each edge's carriers at 300 K", "program": "The DFT code and BoltzTraP2 26.3.1", "known_error": "We have no test on magnets or on bands as narrow as its electrons', whose masses depend strongly on the functional and the U, and whose real carriers often hop as small polarons."}, "notes": ["A carrier's mass is the harmonic mean over directions.", "The distance to the next band is the least at one k-point, among the states within 0.1 eV of the edge.", "The moments are held in their order, which a real crystal may have lost at 300 K. Another order, even of nearly the same energy, can halve or double a heavy mass.", "Values are capped at 50 mₑ. A heavier mass is only rough, and the interpolation's noise can make it far too light.", "These masses can depend strongly on the U, and with the same U two codes differed by a quarter in one of our tests. Real carriers in such a crystal may hop as small polarons, which are left out.", "The remaining notes are on the crystal's structure and ground state.", "In our tests on oxides, the gap in r²SCAN with a U missed measured ones by 0.5 eV on average, and was about as often too wide as too narrow.", "r²SCAN+U can choose the wrong magnetic order, or give one to a crystal that really has none."], "caution": "Some of these results are doubtful; see the notes after them.", "values": {"electron_mass_mₑ": 32, "electron_masses_by_direction_mₑ": {"along a": 12, "along c": "over 50", "along b": "over 50"}, "electron_density_of_states_mass_mₑ": 38, "effective_density_of_conduction_states_at_300_K_per_cm3": 5.8e+21, "distance_to_the_next_conduction_band_of_its_spin_eV": 0.0, "hole_mass_mₑ": 3.0, "hole_masses_by_direction_mₑ": {"along c": 1.7, "along a": 3.7, "along b": 7.2}, "hole_density_of_states_mass_mₑ": 5.8, "effective_density_of_valence_states_at_300_K_per_cm3": 3.5e+20, "distance_to_the_next_valence_band_of_its_spin_eV": 0.0}, "structure": {"cell": {"a": 3.265, "b": 9.826, "c": 7.246}, "sites": [["Ce", "4c", 0, 0.2516, 0.25], ["Co", "4a", 0, 0, 0], ["O", "4c", 0, 0.9137, 0.25], ["O", "8f", 0, 0.3576, 0.5617]], "relaxed_in": "r²SCAN+U (U = 1 eV on Ce and 2.3 eV on Co)", "starting_structure": "a calculated one from the Alexandria database"}, "ground_state": {"method": "r²SCAN+U", "program": "dft", "energy_above_hull_meV_per_atom": 145, "magnetic_order": "antiferromagnetic"}, "notes_on_the_results": {"notes": ["Electrons: 11.7 mₑ along a, 150 along c and 590 along b, with a harmonic mean of 31.9. Their density-of-states mass, with all bands and valleys, is 37.9 mₑ. Two bands of one spin meet at the edge, to within 5 meV.", "The gap of these bands, 1.13 eV, is well under HSE06's, 2.18, but HSE06 can overstate the gaps of such compounds, so either may be the nearer.", "The conduction band may be cerium's 4f, which r²SCAN misplaces.", "The magnetic cell is twice as large as the crystal's primitive cell. That folds the bands, so the next band can be the same one, brought from another wavevector.", "The remaining notes are on the crystal's structure and ground state.", "Another structure of this formula, one built by analogy with a form of NdCoO₃, in space group Pnma, lies 75 meV per atom below the crystal."]}, "run_times": {"this_property": ["r²SCAN+U single point with band energies, 8 runs (20 atoms, 162 k-points, spin-polarised): from 25 s (bands at 2 k-points) to 92 s (bands at 160 k-points) on 16 vCPUs, summing to 8.7 min.", "BoltzTraP2, band interpolation and Boltzmann transport (20 atoms, 64 bands, 543 irreducible k-points): 26 s on 4 vCPUs (AMD EPYC).", "Together these used 2.3 vCPU-hours."]}}